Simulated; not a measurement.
{"formula": "Ba3TeS2", "space_group": "P-3m1", "property": "surface energy and band edges", "of": {"face": "(1 0 -1 0)", "termination": "half a plane of BaTe, with BaS at 1.34 Å beneath it as cut"}, "method": {"name": "r²SCAN+rVV10 on a slab, with HSE06 for the band edges that are marked so", "program": "dft", "known_error": "In our tests on ten faces, ionisation energies were on average 0.4 eV off in HSE06 and 0.8 in r²SCAN, and up to 1.1 and 1.7 too low (MgO), and seven faces' affinities 0.3 and 0.4 eV off on average, and up to 0.9 and 1.2; the surface energy is untested."}, "notes": ["The band edges are the crystal's own, and leave out the face's states in the gap.", "The cut leaves half of one plane on each side, and a face that ends in a whole plane can have very different values.", "The cut breaks 9.4 Ba–S (3.23 Å) and 5.6 Ba–Te (3.44 Å) bonds per nm², for the two new faces together.", "The slab is bare and stoichiometric. A learned potential (PET-OMat) chose its cut and starting positions, from which r²SCAN+rVV10 relaxed it, with its middle held. A reconstruction may have been missed.", "The remaining notes are on the crystal's structure and ground state.", "The gap in r²SCAN+rVV10 is typically 20 to 30% too narrow, by our tests.", "With spin–orbit coupling a gap in r²SCAN+rVV10 is usually too narrow, so it needn't be nearer the real one than the gap without."], "structure": {"cell": {"a": 4.654, "c": 11.467}, "sites": [["Ba", "1a", 0, 0, 0], ["Ba", "2d", "1/3", "2/3", 0.3124], ["Te", "1b", 0, 0, 0.5], ["S", "2d", "1/3", "2/3", 0.8436]], "relaxed_in": "r²SCAN+rVV10", "starting_structure": "a calculated one from the Open Quantum Materials Database", "slab": {"atoms": 72, "thickness_A": 24.2, "surface_cell": {"a": 9.31, "b": 11.47, "gamma": 90.0}}}, "values": {"surface_energy_J_per_m2": 0.8, "ionisation_energy_eV": 4.46, "electron_affinity_eV": 2.64, "ionisation_energy_hse06_eV": 4.68, "electron_affinity_hse06_eV": 2.39, "gap_at_face_eV": 1.63, "filled_surface_states_above_valence_top_eV": 0.19, "tensile_surface_stress_averaged_over_directions_N_per_m": 0.1, "outer_atoms_move_out_from_slab_middle_A": {"Te": 0.31, "Ba": -0.34}}, "ground_state": {"method": "r²SCAN+rVV10", "program": "dft", "energy_above_hull_meV_per_atom": 27, "magnetic_order": "none"}, "notes_on_the_results": {"notes": ["The values leave out spin–orbit coupling, which takes the crystal's gap from 1.82 to 1.59 eV, and can move both band edges.", "Another cut of this face gives 0.85 J/m²."]}, "run_times": {"this_property": ["The learned potential PET-OMat, first guess at the structure, which DFT may not use (6 atoms): 11 s on 4 vCPUs (AMD EPYC).", "The learned potential PET-OMat, screening and relaxations of candidate slabs, 3 runs (at most 128 atoms): from 34 s (1 face) to 2.7 min (14 faces) on 16 vCPUs, summing to 4.0 min.", "r²SCAN+rVV10 relaxation in a fixed cell, 10 runs (cell with vacuum): from 31 s (24 atoms, 8 k-points, 5 steps) to 1.7 min (72 atoms, 4 k-points, 5 steps) on 16 vCPUs, summing to 11 min.", "r²SCAN+rVV10 single point, 13 runs (cell with vacuum): from 19 s (24 atoms, 10 k-points) to 85 s (72 atoms, 6 k-points) on 16 vCPUs (Intel Xeon), summing to 9.9 min.", "r²SCAN+rVV10 single point, 6 runs: from 11 s (6 atoms, 60 k-points) to 45 s (24 atoms, 6 k-points, cell with vacuum) on 4 vCPUs (Intel Xeon), summing to 2.3 min.", "r²SCAN+rVV10 single point with band energies, 5 runs (cell with vacuum): from 63 s (36 atoms, 10 k-points, bands at 18 k-points) to 3.0 min (72 atoms, 6 k-points, bands at 14 k-points) on 16 vCPUs (Intel Xeon), summing to 11 min.", "r²SCAN+rVV10 single point with band energies (6 atoms, 50 k-points, bands at 1 k-point): 7 s on 4 vCPUs (Intel Xeon).", "HSE06 single point with band energies (6 atoms, 50 k-points, bands at 1 k-point): 14 s on 16 vCPUs (Intel Xeon).", "HSE06 single point, 5 runs (cell with vacuum): from 43 s (24 atoms, 6 k-points) to 3.8 min (48 atoms, 4 k-points) on 16 vCPUs (Intel Xeon), summing to 9.3 min.", "Together these used 12 vCPU-hours.", "These runs were for 5 cuts of its faces together."]}}